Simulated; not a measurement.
{"formula": "Ra2NpCmO6", "space_group": "C2/m", "property": "refractive index and optical absorption", "method": {"name": "r²SCAN by independent particles, moved to HSE06's gap, without excitons, local fields, phonons or spin–orbit coupling", "program": "dft", "known_error": "We have no test on magnets, and in our tests on 54 other crystals with direct gaps over 1.2 eV, it missed the refractive index measured below the gap by 3% on average."}, "notes": ["Spin–orbit coupling, which is left out, splits a partly filled f shell, and may change the gap and this spectrum markedly.", "The onsets share the error of HSE06's gap. We have no test on such magnets, and in our tests on four magnetic dioxides of actinides HSE06 missed the measured gap by 0.3 eV on average.", "The remaining notes are on the crystal's structure and ground state.", "Nearly all the compounds of Cm and Ra from which the hull is built are copies of like elements' compounds, so a missing competing phase is likelier than usual.", "A partly filled 5f shell has several states in r²SCAN, and a calculation can end in one that is up to 0.1 eV per atom above the lowest, with another gap and another ranking of the magnetic orders. An order of the 5f electrons can distort a crystal far more here than it really does: in our tests it strained a cubic one by 3.5%.", "The ground state's moments on neptunium are the spins alone, without the orbital moments that spin–orbit coupling brings. The real moments on neptunium, and their order, may be quite different, or they may vanish.", "r²SCAN puts the filled 5f levels of neptunium too high and the empty ones too low, so the real gap may be much wider than r²SCAN's, as it was by 1.5 to 2 eV in our tests of three dioxides.", "The ground state's two gaps alone don't show whether spin–orbit coupling has inverted the bands.", "With spin–orbit coupling a gap in r²SCAN is usually too narrow, unless the bands are inverted, so it needn't be nearer the real one than the gap without.", "r²SCAN can choose the wrong magnetic order, or give one to a crystal that really has none."], "caution": "Some of these results are doubtful; see the notes after them.", "structure": {"cell": {"a": 10.867, "b": 6.249, "c": 6.321, "beta": 125.18}, "sites": [["Ra", "4i", 0.2503, 0, 0.7521], ["Np", "2a", 0, 0, 0], ["Cm", "2d", 0, 0.5, 0.5], ["O", "4i", 0.2406, 0, 0.2995], ["O", "8j", 0.0297, 0.2396, 0.79]], "relaxed_in": "r²SCAN", "starting_structure": "a guess, made by putting other elements into another crystal's structure, with its cell estimated from like compounds, by learned potentials and a fit to DFT's volumes"}, "values": {"refractive_index_at_long_wavelengths": 2.06, "electronic_permittivity": 4.23, "refractive_index_at_589_nm": 2.11, "refractive_index_at_589_nm_by_polarisation": {"perpendicular to the bc plane": 2.06, "along c": 2.13, "along b": 2.13}, "birefringence_at_long_wavelengths": 0.057, "birefringence_at_589_nm": 0.074, "abbe_number": 26, "onset_of_direct_absorption_at_1_per_μm_eV": 3.21, "onset_above_band_gap_eV": 0.16, "onset_of_direct_absorption_at_10_per_μm_eV": 4.5, "direct_absorption_at_589_nm_per_μm": 0, "efficiency_of_an_ideal_solar_cell_0.5_μm_thick_by_direct_absorption_percent": 1.8}, "ground_state": {"method": "r²SCAN", "program": "dft", "energy_above_hull_meV_per_atom": 0, "magnetic_order": "antiferromagnetic", "kind_of_order_is_decided_in_this_method": false}, "notes_on_the_results": {"notes": ["Every transition is moved up by 2.02 eV, which makes the least direct gap 3.15 eV, as in HSE06. The band gap in HSE06 is 3.05 eV, and without phonons nothing is absorbed between the two.", "The transition across r²SCAN's least direct gap is forbidden or nearly so: its Kane energy 2|p|²/m is under 0.01 eV. No transition at that point up to 3.0 eV higher has a mean Kane energy of 1 eV.", "Some polarisation reaches 1 per μm at 3.19 eV, and at 3.74 eV all of them do, a spread of 0.55 eV. The first polarisation lies along c and the last nearly perpendicular to the bc plane, 83° apart. In between, the strongest absorption falls back to 0.63 per μm, at 3.34 eV.", "Up to 10 eV, the mean ε₂, smoothed by 0.1 eV, has peaks of 3.7 at 4.7 eV, 2.4 at 5.8 eV and 2.2 at 6.3 eV.", "Sunlight (AM1.5G) offers 1.6 mA/cm² above the band gap of 3.05 eV, of which a film 500 nm thick on a mirror, with no reflection at its front, absorbs 0.7 by direct transitions. With only the radiative loss of a perfect absorber with that gap, a film's efficiency would be 1.8%. That is as uncertain as the absorption near the edge.", "The shift exceeds the gap that it corrects, so the strength of the absorption near the edge is uncertain. Where that absorption is strong, the index is uncertain too, even at long wavelengths. In a magnet one shift for all transitions is crude, and those within an ion's own shell, which colour many such crystals, are missing. With Np and Cm, spin–orbit coupling could lower the edge by anything from almost nothing to about 1.2 eV, and no value from this spectrum is corrected for that. If p, d or f levels of Np and Cm form a band edge, spin–orbit coupling mixes them, which can brighten a weak or forbidden transition, though not one that parity forbids, and can shrink the spread between polarisations. r²SCAN misplaces the f levels of Np and Cm, so the transitions from or to them are unreliable.", "The remaining notes are on the crystal's structure and ground state.", "The crystal's relaxation began in space group Fm-3m with 10 atoms in the primitive cell, and didn't keep that symmetry.", "The magnetic order is undecided, since the states that were compared may fill their orbitals differently.", "Against the structure on which the magnetic orders were first compared, the lowest one's relaxation strains the crystal by up to 2.0% and shifts atoms by up to 0.37 Å."]}, "run_times": {"this_property": ["HSE06 single point with band energies, 2 runs (20 atoms, 12 k-points, bands at 8 k-points, spin-polarised): 10 to 15 min each on 32 vCPUs (Intel Xeon).", "PBEsol+U single point, 2 runs (20 atoms, 8 k-points, spin-polarised): 45 to 55 s each on 4 vCPUs (Intel Xeon).", "PBEsol+U search for the lowest filling of the orbitals (20 atoms, 8 k-points, spin-polarised, light settings): 9.5 min on 4 vCPUs (Intel Xeon).", "r²SCAN single point with independent-particle optics, 2 runs (20 atoms, 120 k-points, spin-polarised): 7.3 min (1 k-point for the optics, 96 empty bands) and 29 min (138 empty bands, k·p interpolation between the k-points) on 32 vCPUs (Intel Xeon).", "Together these used 33 vCPU-hours."]}}